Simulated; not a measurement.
{"formula": "Mn3Co8Si5", "space_group": "Pm-3m", "property": "relaxed structure and formation energy", "method": {"name": "r²SCAN", "program": "dft", "known_error": "On magnetic metals in our tests, it missed measured formation enthalpies by 0.08 eV per atom and volumes by 2% on average. Its competing phases and elements may have used one too. Put on one zero, their energies agreed within 0.13 meV per atom in nine of ten, but about one magnetic run in fifty ended in another state."}, "notes": ["A learned potential took the relaxation's first steps, and DFT finished it. No distortion of lower symmetry was looked for, except any that an order of spins or orbitals brings, so the crystal may be unstable against one.", "The hull is built from a list of measured and predicted phases of these elements, in the same method. Most of those were relaxed by a learned potential and then loosely by DFT, which in a few left the potential's cell as it was.", "In our tests the cohesive energies of 22 transition metals missed by 0.4 eV per atom on average, and a compound carries its elements' errors in proportion.", "The states at the Fermi level are averaged over about 0.1 eV.", "A label such as Si1 counts that element's sites, in the structure's order.", "The formation energy is relative to antiferromagnetic δ-Mn (lower in r²SCAN than its usual form), ferromagnetic fcc Co (lower in r²SCAN than its usual form) and diamond Si.", "Our list of phases has no other structure of this formula, so none was compared.", "r²SCAN puts the magnetic metals Cr, Fe and Co too low in energy beside many of their compounds, so one that has been made can seem unstable, most of all where that element is among its competing phases. In our tests, the formation energies of CoSb, Co₂P, Zr₂Co, HfCo₂, FeGe, FeSi and Cr₃Si lay about 0.1 to 0.2 eV per atom above measured ones, but those of Pt's alloys with Cr or Fe (CrPt₃, FePt, FePt₃ and Fe₃Pt) lay about as far below.", "r²SCAN can give a metal moments that are too large, or that the real one lacks, and can choose the wrong order."], "values": {"formation_energy_eV_per_atom": -0.483, "energy_above_hull_meV_per_atom": 5, "cohesive_energy_eV_per_atom": 4.91, "band_gap_eV": 0.0, "states_at_fermi_level_per_eV_per_atom": 0.19, "unenhanced_sommerfeld_coefficient_mJ_per_K2_per_mol_of_atoms": 0.44, "density_g_per_cm3": 7.46, "volume_Å3_per_atom": 10.81, "magnetic_order": "ferromagnetic", "kind_of_order_is_decided_in_this_method": true, "net_moment_μB_per_formula_unit": 17.0, "dimensions_of_bonding": 3, "is_polar": false, "nearest_neighbours_Å": {"Co–Si": 2.36, "Mn–Co": 2.43}, "neighbours": {"Mn": "8 Co at 2.43 Å and 6 Si at 2.79 Å", "Co": "5 Si (1 at 2.36, 3 at 2.40 and 1 at 2.46 Å), 3 Mn at 2.43 Å and 6 Co (3 at 2.73 and 3 at 2.85 Å)", "Si1": "8 Co at 2.36 Å and 6 Si at 2.79 Å", "Si2": "8 Co at 2.46 Å and 6 Mn at 2.79 Å", "Si3": "8 Co at 2.40 Å, 4 Mn at 2.79 Å and 2 Si at 2.79 Å"}, "shortest_distances_of_other_pairs_Å": {"Mn–Mn": 3.94}, "lowest_mixture_of_other_formulas": [{"formula": "Co2MnSi", "space_group": "Fm-3m", "share_of_atoms": 0.75, "formation_energy_eV_per_atom": -0.49, "structure_is_from": "the Materials Project"}, {"formula": "CoSi", "space_group": "P2_13", "share_of_atoms": 0.25, "formation_energy_eV_per_atom": -0.479, "structure_is_from": "the Materials Project"}], "energy_above_that_mixture_meV_per_atom": 5}, "structure": {"cell": {"a": 5.571}, "sites": [["Mn", "3c", 0, 0.5, 0.5], ["Co", "8g", 0.2446, 0.2446, 0.2446], ["Si", "1a", 0, 0, 0], ["Si", "1b", 0.5, 0.5, 0.5], ["Si", "3d", 0.5, 0, 0]], "relaxed_in": "r²SCAN", "before_relaxation": {"source": "a calculated one, made by putting other elements into a structure from the Materials Project or the Crystallography Open Database and relaxing it with the learned potential PET-OMat", "space_group": "Pm-3m", "cell": {"a": 5.625}, "sites": [["Mn", "3c", 0, 0.5, 0.5], ["Co", "8g", 0.244, 0.244, 0.244], ["Si", "1a", 0, 0, 0], ["Si", "1b", 0.5, 0.5, 0.5], ["Si", "3d", 0.5, 0, 0]]}}, "run_times": {"relaxation_and_ground_state": ["The learned potential PET-OMat, first guess at the structure, which DFT may not use (16 atoms): 8 s on 4 vCPUs (Intel Xeon).", "r²SCAN single point, 5 runs (16 atoms, spin-polarised): from 8 s (54 k-points) to 68 s (256 k-points, light settings) on 4 vCPUs (AMD EPYC), summing to 2.7 min.", "r²SCAN single point, 3 runs (32 atoms, spin-polarised): from 16 s (128 k-points, light settings) to 73 s (294 k-points) on 16 vCPUs (AMD EPYC), summing to 1.8 min.", "r²SCAN relaxation, 2 runs (spin-polarised): 12 s (16 atoms, 256 k-points, 8 steps) and 85 s (32 atoms, 128 k-points, 5 steps) on 16 vCPUs (AMD EPYC).", "r²SCAN single point, 3 runs (16 atoms, 256 k-points, spin-polarised, light settings): 54 s to 3.2 min each on 4 vCPUs (AMD EPYC), summing to 7.3 min.", "r²SCAN single point, 2 runs (32 atoms, 128 k-points, spin-polarised, light settings): 4.2 to 6.4 min each on 16 vCPUs (AMD EPYC).", "r²SCAN single point with band energies (16 atoms, 500 k-points, bands at 68 k-points, spin-polarised): 15 s on 16 vCPUs (AMD EPYC).", "r²SCAN single point with band energies (16 atoms, 500 k-points, bands at 2 k-points, spin-polarised): 24 s on 4 vCPUs (AMD EPYC).", "Together these used 4.5 vCPU-hours."]}}